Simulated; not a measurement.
{"material": "amorphous B₀.₆Al₀.₄O₁.₅ on SiGe", "family": "amorphous insulators on silicon, germanium and other cubic channels", "design": {"channel": "SiGe", "host": "B", "guest": "Al", "share": 0.4, "nitrogen": 0}, "what": "one periodic stack of amorphous B₀.₆Al₀.₄O₁.₅ and SiGe(001), with two interfaces", "formula": "Al24B36Ge44O106Si44", "method": "A stack is periodic, with two abrupt interfaces on SiGe(001), and has no native oxide, interlayer, hydrogen or fixed charge. The insulator has just enough extra anions to take the electrons of the faces' cut bonds. The channel is an unstrained, ordered cell of eight atoms, and not a random alloy. The insulator was melted and quenched between the faces by the learned potential PET-MAD, with every mass set to 25 u, under restraints that keep the channel whole, its back bonds free of anions, the anions apart and the film unpolarised. Then r²SCAN relaxed it for up to about eight steps at one k-point, with the channel's inner planes held, and lined up the two sides by the potentials at their atoms. The insulator's edges are medians over 6 cells of the glass alone, which PET-MAD quenched and r²SCAN relaxed. They are from PBE0 with 1/ε∞ of exact exchange, in one snapshot of PET-MAD's zero-point and 300 K vibrations. The channel's edges are HSE06's at r²SCAN's lattice, with the valence edge raised as spin–orbit coupling raises r²SCAN's. The code is our DFT code, but for the channel's lattice and spin–orbit shift and the glass's ε∞, which are VASP's.", "check_against_measurements": {"summary": "This method failed its check, against internal photoemission from one group on 12 channels and photoemission from seven groups on silicon. Between channels, a change in the insulator's conduction edge over the channel's valence edge was 0.68 eV off (root mean square), where 0.5 was allowed and predicting no change gives 0.70. A change of insulator was 0.69 eV off for electrons, against 0.64, and 0.87 for holes, against 0.92. Without silica, both were about twice as far off as predicting no change. Against internal photoemission, the conduction edges of insulators other than silica lay 0.5 eV too low on silicon, on average, and 0.5 eV too high on germanium. Barriers for holes were 0.7 eV too high on average, and Al₂O₃'s and HfO₂'s on silicon 0.9 to 2.3 eV too high. Nine of the alloy channels weren't compared, SiGe among them. The channel's gap, which the barrier for electrons subtracts, is unchecked, as are the density, the permittivity and the bonds.", "properties": {}}, "caveats": ["The potential feels no long-range field, and it sets where the ions near the interface end up, and so the interface's dipole. Melting eight pairs again in r²SCAN moved their mean barriers by up to 0.7 eV, and the standard errors leave that out.", "A stack has a gap if r²SCAN gives it over 0.3 eV at its one k-point. The others are averaged in, and the mean is unsound if they are the majority.", "By our own rule, a cell is partly crystallised if its cations' strongest Bragg peak is over half a perfect crystal's. Glassy ones have 0.15 to 0.4 of it, and some lie between.", "The hybrid's gaps of these glasses can miss those of real films by about 2 eV either way. Silica's is 9.9 eV against a measured 8.9 (Afanas'ev and Stesmans, 2000)."], "this_stack": {"electron_barrier_ev": 3.695, "hole_barrier_ev": 4.245, "r2scan_gap_at_one_k_point_ev": 0.454}, "mean_of_all_stacks": {"electron_barrier_ev": 3.58, "hole_barrier_ev": 4.359, "percent_with_a_gap": 90.0}, "partly_crystallised": false, "strongest_bragg_peak_of_the_cations": 0.144, "mean_atom_of_the_channel_faces": {"bonds_to_insulator_anions": 2.0, "bonds_to_insulator_cations": 0.0, "bonds_along_the_face": 0.0, "share_with_under_four_bonds": 0.062}, "largest_force_left_ev_angstrom": 0.745, "quench_ps": 13.8, "structure_from_learned_potential": {"lattice_angstrom": [[11.106, 0.0, 0.0], [0.0, 11.106, 0.0], [0.0, 0.0, 33.045]], "sites_fractional": [["Si", 0.0066, 0.0315, 0.4179], ["Ge", 0.2304, 0.229, 0.4218], ["Si", 0.9652, 0.4624, 0.4399], ["Ge", 0.2439, 0.7674, 0.4138], ["Si", 0.5699, 0.0102, 0.4258], ["Ge", 0.7577, 0.2763, 0.409], ["Si", 0.5134, 0.5522, 0.4318], ["Ge", 0.7391, 0.7402, 0.4178], ["Si", 0.1116, 0.3836, 0.3837], ["Ge", 0.4011, 0.1226, 0.3857], ["Si", 0.11, 0.8888, 0.3762], ["Ge", 0.3783, 0.6306, 0.3793], ["Si", 0.5976, 0.3951, 0.3831], ["Ge", 0.8828, 0.1365, 0.3719], ["Si", 0.6229, 0.8721, 0.3747], ["Ge", 0.8941, 0.6164, 0.3825], ["Si", 0.0123, 0.261, 0.3347], ["Ge", 0.256, 0.0066, 0.3387], ["Si", 0.9993, 0.7504, 0.3365], ["Ge", 0.2459, 0.4987, 0.3393], ["Si", 0.5005, 0.2548, 0.3384], ["Ge", 0.7483, 0.0017, 0.3352], ["Si", 0.5007, 0.7488, 0.335], ["Ge", 0.7476, 0.5053, 0.3395], ["Si", 0.1223, 0.125, 0.2941], ["Ge", 0.3778, 0.375, 0.2941], ["Si", 0.1223, 0.625, 0.2941], ["Ge", 0.3778, 0.875, 0.2941], ["Si", 0.6223, 0.125, 0.2941], ["Ge", 0.8778, 0.375, 0.2941], ["Si", 0.6223, 0.625, 0.2941], ["Ge", 0.8778, 0.875, 0.2941], ["Si", 0.0027, 0.0, 0.2521], ["Ge", 0.2472, 0.25, 0.2521], ["Si", 0.0027, 0.5, 0.2521], ["Ge", 0.2472, 0.75, 0.2521], ["Si", 0.5027, 0.0, 0.2521], ["Ge", 0.7472, 0.25, 0.2521], ["Si", 0.5027, 0.5, 0.2521], ["Ge", 0.7472, 0.75, 0.2521], ["Si", 0.1223, 0.375, 0.2101], ["Ge", 0.3778, 0.125, 0.2101], ["Si", 0.1223, 0.875, 0.2101], ["Ge", 0.3778, 0.625, 0.2101], ["Si", 0.6223, 0.375, 0.2101], ["Ge", 0.8778, 0.125, 0.2101], ["Si", 0.6223, 0.875, 0.2101], ["Ge", 0.8778, 0.625, 0.2101], ["Si", 0.0027, 0.25, 0.168], ["Ge", 0.2472, 0.0, 0.168], ["Si", 0.0027, 0.75, 0.168], ["Ge", 0.2472, 0.5, 0.168], ["Si", 0.5027, 0.25, 0.168], ["Ge", 0.7472, 0.0, 0.168], ["Si", 0.5027, 0.75, 0.168], ["Ge", 0.7472, 0.5, 0.168], ["Si", 0.1223, 0.125, 0.126], ["Ge", 0.3778, 0.375, 0.126], ["Si", 0.1223, 0.625, 0.126], ["Ge", 0.3778, 0.875, 0.126], ["Si", 0.6223, 0.125, 0.126], ["Ge", 0.8778, 0.375, 0.126], ["Si", 0.6223, 0.625, 0.126], ["Ge", 0.8778, 0.875, 0.126], ["Si", 0.0063, 0.9964, 0.0821], ["Ge", 0.2446, 0.2471, 0.0835], ["Si", 0.0071, 0.5, 0.084], ["Ge", 0.2476, 0.7461, 0.0825], ["Si", 0.5021, 0.0022, 0.0875], ["Ge", 0.7503, 0.2464, 0.0854], ["Si", 0.5014, 0.5016, 0.086], ["Ge", 0.751, 0.7502, 0.0828], ["Si", 0.1222, 0.3721, 0.0405], ["Ge", 0.3807, 0.1193, 0.0452], ["Si", 0.1272, 0.8722, 0.0388], ["Ge", 0.3875, 0.6228, 0.0414], ["Si", 0.6196, 0.3738, 0.0476], ["Ge", 0.8852, 0.1302, 0.0422], ["Si", 0.6192, 0.884, 0.0459], ["Ge", 0.8923, 0.6316, 0.0418], ["Si", 0.9694, 0.2806, 0.9997], ["Ge", 0.2843, 0.9753, 0.0004], ["Si", 0.0369, 0.7253, 0.997], ["Ge", 0.2817, 0.4671, 0.0007], ["Si", 0.5011, 0.2491, 0.0068], ["Ge", 0.7296, 0.0255, 0.004], ["Si", 0.4938, 0.7731, 0.0042], ["Ge", 0.7619, 0.4869, 0.0093], ["B", 0.846, 0.136, 0.5179], ["O", 0.937, 0.1787, 0.4969], ["B", 0.029, 0.344, 0.93], ["O", 0.1582, 0.4947, 0.7793], ["O", 0.6551, 0.3791, 0.5218], ["O", 0.2532, 0.2208, 0.9016], ["O", 0.3041, 0.4436, 0.7204], ["O", 0.4753, 0.2149, 0.9248], ["Al", 0.093, 0.1984, 0.4984], ["B", 0.7901, 0.9565, 0.4559], ["B", 0.7972, 0.4315, 0.6718], ["Al", 0.7627, 0.9977, 0.9093], ["B", 0.5868, 0.9213, 0.5945], ["B", 0.4943, 0.0958, 0.7926], ["B", 0.8914, 0.0599, 0.7633], ["O", 0.5507, 0.5789, 0.5645], ["O", 0.9464, 0.555, 0.7785], ["Al", 0.8563, 0.4536, 0.8056], ["Al", 0.0706, 0.2261, 0.7972], ["B", 0.4276, 0.4699, 0.7205], ["O", 0.1805, 0.9561, 0.6595], ["O", 0.9121, 0.9689, 0.4483], ["B", 0.0409, 0.481, 0.7829], ["O", 0.8217, 0.5047, 0.8528], ["O", 0.1038, 0.1243, 0.4401], ["O", 0.014, 0.4619, 0.6245], ["O", 0.0936, 0.1296, 0.6917], ["O", 0.3797, 0.9832, 0.8738], ["Al", 0.3074, 0.9332, 0.6873], ["O", 0.3907, 0.8593, 0.986], ["O", 0.8456, 0.356, 0.9964], ["O", 0.2558, 0.9951, 0.736], ["B", 0.6867, 0.2974, 0.55], ["Al", 0.3049, 0.628, 0.4926], ["O", 0.2616, 0.0462, 0.9553], ["B", 0.6714, 0.7181, 0.74], ["O", 0.2531, 0.9183, 0.5574], ["O", 0.0094, 0.5262, 0.5325], ["O", 0.3968, 0.8034, 0.4923], ["O", 0.4816, 0.4251, 0.7537], ["O", 0.378, 0.6246, 0.6083], ["Al", 0.2716, 0.3885, 0.773], ["O", 0.5094, 0.5573, 0.9318], ["B", 0.0892, 0.0362, 0.6656], ["O", 0.3743, 0.0925, 0.784], ["B", 0.1577, 0.9936, 0.5532], ["B", 0.4857, 0.6425, 0.8323], ["B", 0.7823, 0.9644, 0.5576], ["B", 0.9708, 0.0108, 0.6034], ["B", 0.6695, 0.2426, 0.6805], ["O", 0.7322, 0.2049, 0.7197], ["O", 0.7833, 0.9631, 0.9607], ["O", 0.6603, 0.1145, 0.9105], ["Al", 0.5539, 0.8906, 0.6816], ["B", 0.5291, 0.482, 0.9001], ["B", 0.5078, 0.6166, 0.5994], ["O", 0.9047, 0.0485, 0.89], ["O", 0.3425, 0.2031, 0.6973], ["B", 0.1541, 0.2516, 0.8772], ["O", 0.0753, 0.3368, 0.8917], ["B", 0.4464, 0.1494, 0.6867], ["B", 0.9398, 0.604, 0.5072], ["B", 0.3168, 0.9846, 0.7727], ["O", 0.7069, 0.0496, 0.4426], ["O", 0.6354, 0.4607, 0.883], ["O", 0.7278, 0.3769, 0.7848], ["O", 0.3247, 0.6795, 0.5438], ["O", 0.0468, 0.3928, 0.4734], ["O", 0.009, 0.4527, 0.9466], ["O", 0.1908, 0.2519, 0.7632], ["B", 0.0118, 0.4287, 0.6632], ["B", 0.6039, 0.6046, 0.9539], ["B", 0.5783, 0.1621, 0.9344], ["O", 0.4252, 0.4162, 0.8868], ["B", 0.0949, 0.4396, 0.5112], ["O", 0.8798, 0.6991, 0.5214], ["B", 0.0146, 0.021, 0.8895], ["O", 0.8877, 0.0047, 0.7271], ["B", 0.7805, 0.7641, 0.8861], ["Al", 0.7005, 0.222, 0.7707], ["Al", 0.2158, 0.1543, 0.7219], ["O", 0.7944, 0.8425, 0.5647], ["O", 0.6423, 0.2776, 0.5876], ["O", 0.4983, 0.861, 0.5751], ["O", 0.9751, 0.7671, 0.9548], ["O", 0.7339, 0.1475, 0.6527], ["O", 0.7743, 0.0735, 0.7836], ["O", 0.1251, 0.33, 0.5339], ["O", 0.2057, 0.6875, 0.4573], ["O", 0.5589, 0.1958, 0.7893], ["O", 0.3348, 0.3751, 0.822], ["O", 0.6484, 0.9766, 0.7171], ["Al", 0.2784, 0.3519, 0.5167], ["O", 0.4509, 0.5401, 0.4782], ["Al", 0.024, 0.5715, 0.5888], ["O", 0.5448, 0.218, 0.6822], ["O", 0.8549, 0.0387, 0.5894], ["O", 0.9056, 0.7619, 0.8873], ["O", 0.0884, 0.6622, 0.9041], ["O", 0.4994, 0.9729, 0.4672], ["O", 0.326, 0.885, 0.7939], ["O", 0.1725, 0.6133, 0.5893], ["Al", 0.6733, 0.947, 0.7697], ["O", 0.6742, 0.5922, 0.7401], ["O", 0.6574, 0.0091, 0.5727], ["O", 0.5991, 0.1603, 0.9796], ["O", 0.5868, 0.7139, 0.9722], ["O", 0.9083, 0.3823, 0.68], ["Al", 0.3766, 0.8379, 0.5445], ["O", 0.7804, 0.5506, 0.6663], ["O", 0.5485, 0.9838, 0.803], ["O", 0.4424, 0.0222, 0.6819], ["O", 0.2155, 0.497, 0.5049], ["O", 0.6295, 0.6365, 0.4384], ["O", 0.9815, 0.0258, 0.644], ["O", 0.4937, 0.7584, 0.8414], ["O", 0.8422, 0.3846, 0.435], ["O", 0.124, 0.9949, 0.8914], ["O", 0.6964, 0.7926, 0.7707], ["B", 0.9912, 0.7285, 0.9141], ["O", 0.4073, 0.3725, 0.5413], ["Al", 0.2744, 0.0508, 0.9028], ["O", 0.986, 0.1068, 0.7821], ["O", 0.1409, 0.6248, 0.9865], ["O", 0.7159, 0.6575, 0.8897], ["B", 0.3779, 0.4565, 0.8471], ["Al", 0.3904, 0.6549, 0.663], ["B", 0.7281, 0.5433, 0.8741], ["O", 0.2504, 0.2553, 0.4749], ["O", 0.1127, 0.4317, 0.689], ["O", 0.0133, 0.242, 0.954], ["O", 0.3818, 0.5778, 0.8433], ["O", 0.247, 0.601, 0.6761], ["O", 0.058, 0.9739, 0.5784], ["B", 0.2831, 0.6337, 0.5801], ["Al", 0.4306, 0.8965, 0.8343], ["O", 0.2569, 0.4551, 0.9453], ["O", 0.9232, 0.6896, 0.5913], ["O", 0.5578, 0.6477, 0.6353], ["O", 0.1374, 0.1936, 0.843], ["O", 0.3443, 0.8896, 0.4286], ["Al", 0.6389, 0.5999, 0.6796], ["O", 0.6129, 0.9108, 0.6339], ["O", 0.5761, 0.5765, 0.8153], ["Al", 0.7731, 0.0625, 0.6964], ["O", 0.7221, 0.8691, 0.8838], ["Al", 0.724, 0.143, 0.5983], ["O", 0.4006, 0.3387, 0.9833], ["Al", 0.5251, 0.4636, 0.5296], ["B", 0.2139, 0.4975, 0.6924], ["B", 0.4107, 0.8871, 0.463], ["O", 0.7808, 0.2104, 0.5445], ["Al", 0.1278, 0.5521, 0.9378], ["O", 0.8105, 0.0151, 0.5181], ["Al", 0.612, 0.489, 0.7748], ["O", 0.6324, 0.7523, 0.7013], ["O", 0.9333, 0.5834, 0.4666], ["B", 0.8676, 0.7451, 0.5605], ["O", 0.1571, 0.0831, 0.5261], ["O", 0.991, 0.3635, 0.7995], ["Al", 0.358, 0.3212, 0.9271], ["O", 0.403, 0.8054, 0.6814], ["O", 0.7451, 0.8423, 0.46], ["O", 0.4783, 0.5455, 0.6931], ["O", 0.6927, 0.3645, 0.6726], ["O", 0.6998, 0.5336, 0.9626]]}, "structure_after_r2scan": {"lattice_angstrom": [[11.106, 0.0, 0.0], [0.0, 11.106, 0.0], [0.0, 0.0, 33.045]], "sites_fractional": [["Si", 0.0144, 0.0124, 0.4159], ["Ge", 0.2365, 0.2168, 0.4191], ["Si", 0.9713, 0.4139, 0.4365], ["Ge", 0.2597, 0.7614, 0.4134], ["Si", 0.5612, 0.0335, 0.4199], ["Ge", 0.7504, 0.2449, 0.4074], ["Si", 0.5261, 0.5379, 0.4275], ["Ge", 0.7468, 0.7346, 0.4162], ["Si", 0.114, 0.3689, 0.3829], ["Ge", 0.3968, 0.1211, 0.3803], ["Si", 0.1175, 0.8725, 0.3757], ["Ge", 0.3876, 0.6246, 0.3778], ["Si", 0.6111, 0.3844, 0.3807], ["Ge", 0.887, 0.121, 0.3712], ["Si", 0.6275, 0.8742, 0.3777], ["Ge", 0.8999, 0.6059, 0.3817], ["Si", 0.0084, 0.2533, 0.3341], ["Ge", 0.2521, 0.0008, 0.3373], ["Si", 0.9953, 0.7457, 0.3357], ["Ge", 0.2451, 0.4971, 0.3392], ["Si", 0.5007, 0.2559, 0.3364], ["Ge", 0.7479, 0.9963, 0.3342], ["Si", 0.5055, 0.7524, 0.3352], ["Ge", 0.7482, 0.506, 0.3382], ["Si", 0.1223, 0.125, 0.2941], ["Ge", 0.3778, 0.375, 0.2941], ["Si", 0.1223, 0.625, 0.2941], ["Ge", 0.3778, 0.875, 0.2941], ["Si", 0.6223, 0.125, 0.2941], ["Ge", 0.8778, 0.375, 0.2941], ["Si", 0.6223, 0.625, 0.2941], ["Ge", 0.8778, 0.875, 0.2941], ["Si", 0.0027, 0.0, 0.2521], ["Ge", 0.2472, 0.25, 0.2521], ["Si", 0.0027, 0.5, 0.2521], ["Ge", 0.2472, 0.75, 0.2521], ["Si", 0.5027, 0.0, 0.2521], ["Ge", 0.7472, 0.25, 0.2521], ["Si", 0.5027, 0.5, 0.2521], ["Ge", 0.7472, 0.75, 0.2521], ["Si", 0.1223, 0.375, 0.2101], ["Ge", 0.3778, 0.125, 0.2101], ["Si", 0.1223, 0.875, 0.2101], ["Ge", 0.3778, 0.625, 0.2101], ["Si", 0.6223, 0.375, 0.2101], ["Ge", 0.8778, 0.125, 0.2101], ["Si", 0.6223, 0.875, 0.2101], ["Ge", 0.8778, 0.625, 0.2101], ["Si", 0.0027, 0.25, 0.168], ["Ge", 0.2472, 0.0, 0.168], ["Si", 0.0027, 0.75, 0.168], ["Ge", 0.2472, 0.5, 0.168], ["Si", 0.5027, 0.25, 0.168], ["Ge", 0.7472, 0.0, 0.168], ["Si", 0.5027, 0.75, 0.168], ["Ge", 0.7472, 0.5, 0.168], ["Si", 0.1223, 0.125, 0.126], ["Ge", 0.3778, 0.375, 0.126], ["Si", 0.1223, 0.625, 0.126], ["Ge", 0.3778, 0.875, 0.126], ["Si", 0.6223, 0.125, 0.126], ["Ge", 0.8778, 0.375, 0.126], ["Si", 0.6223, 0.625, 0.126], ["Ge", 0.8778, 0.875, 0.126], ["Si", 0.0086, 0.9945, 0.0823], ["Ge", 0.2452, 0.2451, 0.0832], ["Si", 0.0046, 0.501, 0.0831], ["Ge", 0.2475, 0.7453, 0.0818], ["Si", 0.5018, 0.0018, 0.0867], ["Ge", 0.7489, 0.246, 0.085], ["Si", 0.5009, 0.5009, 0.0857], ["Ge", 0.7516, 0.7472, 0.0836], ["Si", 0.1187, 0.3685, 0.04], ["Ge", 0.3792, 0.1166, 0.0432], ["Si", 0.1268, 0.8706, 0.0367], ["Ge", 0.3824, 0.617, 0.04], ["Si", 0.6149, 0.3707, 0.0466], ["Ge", 0.8844, 0.1254, 0.0423], ["Si", 0.6147, 0.8732, 0.0461], ["Ge", 0.8838, 0.6278, 0.0396], ["Si", 0.966, 0.2762, 0.9996], ["Ge", 0.287, 0.9704, 0.9971], ["Si", 0.0289, 0.7234, 0.9964], ["Ge", 0.2758, 0.4608, 0.999], ["Si", 0.4924, 0.2524, 0.0043], ["Ge", 0.7399, 0.0026, 0.0069], ["Si", 0.4905, 0.7642, 0.0028], ["Ge", 0.7554, 0.4793, 0.007], ["B", 0.8483, 0.1081, 0.5121], ["O", 0.9466, 0.1464, 0.4957], ["B", 0.019, 0.3297, 0.9274], ["O", 0.1358, 0.5244, 0.7692], ["O", 0.6501, 0.3474, 0.5204], ["O", 0.2429, 0.2256, 0.8984], ["O", 0.3084, 0.4797, 0.7163], ["O", 0.4748, 0.2412, 0.9148], ["Al", 0.1009, 0.1763, 0.4937], ["B", 0.8387, 0.9103, 0.4725], ["B", 0.799, 0.451, 0.6639], ["Al", 0.7451, 0.9961, 0.9087], ["B", 0.5662, 0.9102, 0.5835], ["B", 0.4781, 0.1266, 0.7836], ["B", 0.8826, 0.0874, 0.7582], ["O", 0.5629, 0.566, 0.561], ["O", 0.9257, 0.576, 0.7827], ["Al", 0.8497, 0.4607, 0.8082], ["Al", 0.068, 0.2449, 0.7913], ["B", 0.434, 0.5037, 0.7147], ["O", 0.1822, 0.9908, 0.6438], ["O", 0.9365, 0.9414, 0.4499], ["B", 0.0233, 0.5055, 0.7802], ["O", 0.8105, 0.4929, 0.8565], ["O", 0.1104, 0.1103, 0.4368], ["O", 0.0127, 0.4411, 0.6193], ["O", 0.093, 0.1637, 0.6757], ["O", 0.3581, 0.9951, 0.8646], ["Al", 0.3024, 0.9654, 0.6747], ["O", 0.3916, 0.8521, 0.9829], ["O", 0.844, 0.3522, 0.9937], ["O", 0.2469, 0.0263, 0.7229], ["B", 0.6711, 0.2481, 0.5434], ["Al", 0.3093, 0.5875, 0.4872], ["O", 0.2706, 0.0411, 0.9511], ["B", 0.6706, 0.7557, 0.7307], ["O", 0.2218, 0.8737, 0.5519], ["O", 0.0175, 0.4921, 0.5273], ["O", 0.4163, 0.8175, 0.4915], ["O", 0.501, 0.4561, 0.7438], ["O", 0.3864, 0.6159, 0.6022], ["Al", 0.2485, 0.4184, 0.7644], ["O", 0.4954, 0.5498, 0.9298], ["B", 0.0899, 0.0715, 0.649], ["O", 0.36, 0.123, 0.7723], ["B", 0.1434, 0.9648, 0.5451], ["B", 0.4957, 0.6681, 0.823], ["B", 0.7715, 0.9203, 0.5508], ["B", 0.9563, 0.0019, 0.5917], ["B", 0.668, 0.2624, 0.6681], ["O", 0.7191, 0.2383, 0.711], ["O", 0.7769, 0.9624, 0.9593], ["O", 0.6426, 0.1108, 0.9074], ["Al", 0.5476, 0.9265, 0.6725], ["B", 0.5064, 0.4877, 0.8946], ["B", 0.5162, 0.6166, 0.5934], ["O", 0.8859, 0.0471, 0.8879], ["O", 0.3392, 0.2371, 0.6873], ["B", 0.1455, 0.2501, 0.8722], ["O", 0.0472, 0.3078, 0.8876], ["B", 0.4419, 0.1835, 0.6754], ["B", 0.9594, 0.5724, 0.5001], ["B", 0.3051, 0.0146, 0.7605], ["O", 0.6791, 0.1151, 0.4335], ["O", 0.6088, 0.4661, 0.8749], ["O", 0.727, 0.4021, 0.7788], ["O", 0.3309, 0.6535, 0.5361], ["O", 0.0508, 0.3432, 0.472], ["O", 0.0041, 0.4423, 0.9409], ["O", 0.1747, 0.2791, 0.7524], ["B", 0.0139, 0.4381, 0.6598], ["B", 0.5927, 0.5896, 0.9526], ["B", 0.5659, 0.1753, 0.9295], ["O", 0.3977, 0.4341, 0.8794], ["B", 0.1017, 0.4026, 0.5075], ["O", 0.9093, 0.6766, 0.5117], ["B", 0.9975, 0.0303, 0.889], ["O", 0.8836, 0.0367, 0.7211], ["B", 0.7666, 0.759, 0.8865], ["Al", 0.6871, 0.2542, 0.7624], ["Al", 0.2079, 0.188, 0.7096], ["O", 0.7953, 0.8, 0.5537], ["O", 0.6131, 0.2096, 0.5771], ["O", 0.466, 0.8496, 0.5762], ["O", 0.9655, 0.7653, 0.9541], ["O", 0.7313, 0.15, 0.6465], ["O", 0.7613, 0.1051, 0.7754], ["O", 0.1373, 0.3006, 0.5324], ["O", 0.2241, 0.6782, 0.4567], ["O", 0.5453, 0.2244, 0.7794], ["O", 0.3218, 0.4097, 0.8108], ["O", 0.6332, 0.0086, 0.7112], ["Al", 0.2885, 0.3238, 0.5145], ["O", 0.4597, 0.5187, 0.4737], ["Al", 0.0357, 0.5424, 0.5818], ["O", 0.5415, 0.2486, 0.6681], ["O", 0.8301, 0.9965, 0.5839], ["O", 0.8909, 0.7524, 0.8873], ["O", 0.0781, 0.66, 0.9032], ["O", 0.506, 0.9892, 0.463], ["O", 0.3142, 0.9141, 0.7813], ["O", 0.1867, 0.5715, 0.582], ["Al", 0.6569, 0.979, 0.7642], ["O", 0.6764, 0.6303, 0.7304], ["O", 0.6459, 0.9574, 0.5546], ["O", 0.5797, 0.1761, 0.9732], ["O", 0.5824, 0.699, 0.9714], ["O", 0.9093, 0.4149, 0.6804], ["Al", 0.3591, 0.8178, 0.5392], ["O", 0.7751, 0.5693, 0.6594], ["O", 0.5306, 0.0149, 0.7954], ["O", 0.4372, 0.0551, 0.6705], ["O", 0.2177, 0.4618, 0.4963], ["O", 0.6378, 0.6268, 0.436], ["O", 0.9844, 0.0584, 0.6265], ["O", 0.4879, 0.7866, 0.827], ["O", 0.8433, 0.3444, 0.4365], ["O", 0.109, 0.0154, 0.8894], ["O", 0.692, 0.8282, 0.7619], ["B", 0.9795, 0.724, 0.9138], ["O", 0.4063, 0.3708, 0.541], ["Al", 0.2654, 0.0573, 0.8992], ["O", 0.9756, 0.1282, 0.779], ["O", 0.128, 0.6194, 0.9853], ["O", 0.699, 0.6535, 0.8885], ["B", 0.3707, 0.4794, 0.8388], ["Al", 0.3903, 0.6817, 0.6542], ["B", 0.7113, 0.5395, 0.873], ["O", 0.268, 0.2291, 0.4721], ["O", 0.1204, 0.4544, 0.6829], ["O", 0.0099, 0.2331, 0.9542], ["O", 0.3983, 0.5976, 0.8358], ["O", 0.2471, 0.629, 0.6685], ["O", 0.0285, 0.9558, 0.5633], ["B", 0.2939, 0.6063, 0.573], ["Al", 0.4131, 0.9194, 0.8238], ["O", 0.2486, 0.457, 0.943], ["O", 0.94, 0.6649, 0.5825], ["O", 0.5639, 0.6732, 0.6262], ["O", 0.1494, 0.213, 0.8342], ["O", 0.3558, 0.8876, 0.4269], ["Al", 0.6402, 0.6333, 0.6722], ["O", 0.6027, 0.9542, 0.6217], ["O", 0.5931, 0.6092, 0.8077], ["Al", 0.7623, 0.0913, 0.6941], ["O", 0.7091, 0.8645, 0.8842], ["Al", 0.6931, 0.0871, 0.5982], ["O", 0.3869, 0.335, 0.9804], ["Al", 0.5323, 0.4466, 0.5278], ["B", 0.2174, 0.5265, 0.6862], ["B", 0.4233, 0.8963, 0.4614], ["O", 0.769, 0.1707, 0.5346], ["Al", 0.1167, 0.5492, 0.9369], ["O", 0.8187, 0.9771, 0.5094], ["Al", 0.625, 0.5243, 0.7666], ["O", 0.6329, 0.7895, 0.6911], ["O", 0.9559, 0.5431, 0.4604], ["B", 0.884, 0.7154, 0.5512], ["O", 0.1673, 0.0565, 0.52], ["O", 0.9874, 0.3824, 0.7965], ["Al", 0.3474, 0.3304, 0.9223], ["O", 0.4006, 0.8371, 0.6699], ["O", 0.7613, 0.8238, 0.4625], ["O", 0.4787, 0.5803, 0.6858], ["O", 0.7075, 0.3734, 0.6539], ["O", 0.6856, 0.5133, 0.9596]]}, "definitions": "The barrier for holes is the channel's valence edge less the insulator's, and that for electrons is the insulator's conduction edge less the channel's. By our own rule, the glass's valence edge passes over one filled level for every 20 anions, which in oxides usually puts it 0.2 to 0.7 eV under the highest, and with nitrogen can put it further. Its conduction edge passes over up to as many empty levels that are spread over fewer than ten atoms.", "run_times": ["r²SCAN and HSE06 on the channel's crystal in our DFT code (8 atoms): 40 s on 16 vCPUs (AMD EPYC).", "melt, quench and vibrations of the glass with PET-MAD, 6 runs (125 atoms): 2,730 to 4,845 s each on 4 vCPUs (AMD EPYC).", "r²SCAN relaxation of the glass in our DFT code, 6 runs (125 atoms): 120 to 436 s each on 16 vCPUs (AMD EPYC, Intel Xeon).", "levels of the glass in our DFT code, once with HSE06 and twice with dielectric-dependent PBE0, 6 runs (125 atoms): 251 to 324 s each on 16 vCPUs (AMD EPYC, Intel Xeon).", "melt and quench of the insulator on the channel with PET-MAD, 10 runs (254 atoms): 1,006 to 1,495 s each on 16 vCPUs (AMD EPYC).", "r²SCAN relaxation of the stack in our DFT code, 10 runs (254 atoms): 217 to 470 s each on 16 vCPUs (AMD EPYC, Intel Xeon)."]}